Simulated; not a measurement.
{"formula": "TlAgNpS3", "space_group": "Cmcm", "property": "Mössbauer parameters", "of": {"nucleus": "237Np"}, "method": {"name": "r²SCAN", "program": "dft", "known_error": "In our tests its isomer shifts missed 6 measured ones by 6 mm/s on average, of a range of 92."}, "notes": ["The parameters are for atoms at rest. They are calculated with harder PAW data than usual. Velocities are for the γ ray of 59.54 keV. The coupling is eQVzz, for the ground level's tabulated quadrupole moment Q of +3886 mb (Stone, IAEA, INDC(NDS)-0833, 2021).", "The isomer shift is against NpAl₂, from the density at the nucleus by a straight line that is fitted to the measured shifts of 6 sites. So few sites, of which only one is in a metal, make the known error itself unsure. The one of Np(VI) was missed by 16 mm/s when it was left out of the fit. We haven't compared this nucleus's calculated couplings with measured ones.", "Spin–orbit coupling is left out, which can move the gradients at and beside Tl and Np. In our tests it moved some heavy elements' by next to nothing, and Bi's in Bi₂Se₃ by over half.", "The gradients are those of the magnetic state, whose order, uneven filling of the orbitals or slight distortion can give a site a gradient or an asymmetry that the structure's symmetry forbids.", "The remaining notes are on the crystal's structure and ground state.", "A partly filled 5f shell has several states in r²SCAN, and a calculation can end in one that is up to 0.1 eV per atom above the lowest, with another gap and another ranking of the magnetic orders.", "The ground state's moments on neptunium are the spins alone, without the orbital moments that spin–orbit coupling brings. The real moments on neptunium, and their order, may be quite different, or they may vanish.", "r²SCAN puts the filled 5f levels of neptunium too high and the empty ones too low, so the real gap may be much wider than r²SCAN's.", "r²SCAN can choose the wrong magnetic order, or give one to a crystal that really has none."], "structure": {"cell": {"a": 4.086, "b": 13.885, "c": 10.577}, "sites": [["Tl", "4c", 0, 0.2718, 0.25], ["Ag", "4c", 0, 0.563, 0.25], ["Np", "4a", 0, 0, 0], ["S", "4c", 0, 0.9452, 0.25], ["S", "8f", 0, 0.3724, 0.5329]], "relaxed_in": "r²SCAN", "starting_structure": "a calculated one from the Open Quantum Materials Database"}, "values": {"sites": {"Np": {"isomer_shift_mm_per_s": 1, "quadrupole_coupling_mm_per_s": null}}}, "ground_state": {"method": "r²SCAN", "program": "dft", "energy_above_hull_meV_per_atom": 0, "magnetic_order": "antiferromagnetic"}, "notes_on_the_results": {"notes": ["At Np the calculation gives a quadrupole coupling eQVzz of −34.44 mm/s, from Vzz = −17.6 along a and η = 0.71, with Vzz in 10²¹ V/m².", "No quadrupole coupling is given as a value, since the f shell may be partly filled, and this calculation can't be relied on for which of its orbitals are filled.", "No hyperfine field is given, since at Np it usually comes mostly from the 5f electrons' orbital moment, which needs spin–orbit coupling."]}, "run_times": {"this_property": ["r²SCAN single point with electric field gradients (24 atoms, 72 k-points, spin-polarised, 800 eV cutoff): 13 min on 32 vCPUs (Intel Xeon)."]}}